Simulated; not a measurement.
{"step": "Si2Cl6* → 2 SiCl3*", "covered_by": "PF3*, 3 in the cell, or 2.6 a nm²", "face": "NiSi(111)", "about": "Part of a network of reactions for the thermal atomic layer deposition of NiSi on itself. The slab was cut from the crystal at rev-vdW-DF2's lattice (a = 5.156, b = 3.364, c = 5.600 Å), and is 8.2 Å thick, with its lowest 57% of atoms held and Ni and Si outermost. In rev-vdW-DF2 it had the lowest surface energy, by only 1 to 3%, of 39 endings of 9 low-index faces that aren't polar, each in its smallest cell, at chemical potentials midway between those of the film's equilibria with its two neighbouring solids. In rev-vdW-DF2's tests of this slab with Cl, CO and an adatom, a finer k-mesh than the energies' moved an energy of adsorption by up to 0.01 eV (0.8%), a wider cell (where the site was the same) by 0.009 eV (0.7%), and more held layers by 0.03 eV (2.3%), where the percentages are of those energies' mean size.", "method": "Plane-wave PAW DFT in our DFT code. rev-vdW-DF2 made the structures and vibrations, from starts that learned potentials proposed, and r²SCAN+rVV10, optB88-vdW and RPBE are single points on those structures. optB88-vdW is close kin to rev-vdW-DF2, so their agreement shows little. RPBE has no dispersion, so it binds large fragments too weakly, to the slab and to each other. A star marks what is adsorbed. Energies are electronic, with no zero-point energy unless they say so. PET-MAD ran with D3 dispersion. The slab is Ni42Si48, with its lowest 51 atoms held, in a cell of 1.16 nm² by 30 Å, with a dipole correction. Its k-mesh is 2×2 shifted for structures and 3×3 shifted for energies, which are extrapolated from a Gaussian smearing of 0.2 eV. Each energy had a search for lower electronic states. rev-vdW-DF2's also tested for a magnet, and the other methods have spin only where it found one. In a bond or a structure the slab's atoms are marked (s) and the layer's (l), and z is from the slab's highest atom under the layer alone. Atoms count as bonded within 1.22 times the sum of their covalent radii plus 0.1 Å, and hollows of different stacking aren't told apart. Wavenumbers are with the slab held still, so by the reduced mass the stretch of a bond to one of its atoms is too low, by up to about half where that atom is much the lighter. The layer is held still too, so the stretch of a heavy atom's bond to one of its light atoms can be several times too low. The layer's copies are spectators, and whatever the equation names is added to them. Every structure has that same count, which stay whole on the slab but are arranged anew, and its energy is taken against the layer alone, as its own search arranged it, which needn't be the lowest way. What is added can squeeze the spectators into the rest of a small cell, which can cost more than on a wide face at this coverage. Only a metal atom that is added, bare or in a complex, may bond to spectators, and not if one of its ligands is their like. Any other bond to one counts as another species, and so as another step. Whether such a layer would form, or last at a process's temperature, isn't tested here. Each reactant and product is at its lowest found, in a cell of its own with the whole layer. But Si2Cl6* was sought by landing the free molecule, so a lower form may lie behind a barrier. A path may pass through such a form, and the values still count from the given one.", "the_layer_alone_in_rev-vdW-DF2": {"copies_by_their_bonds": {"P to 1 Ni": 3}}, "search": "The learned potential PET-MAD began 36 scans and 80 guesses with the bonds half made, and refined the lowest. DFT tried 2 of its lowest paths, and a lower one may exist. Moves between sites, of the spectators too, are taken to be faster than the step.", "known_errors": ["Against 15 barriers of small molecules on Ru, Rh, Ir and NiAl, derived from measurements (three are those of functionals that match molecular beams, one of them RPBE), the mean absolute error was 0.41 eV (46% of the mean size) in rev-vdW-DF2, 0.50 (55%) in r²SCAN+rVV10, 0.35 (39%) in optB88-vdW and 0.16 (18%) in RPBE. On average rev-vdW-DF2 put the 7 from the gas 0.56 eV (77%) too low, the 5 splittings on the surface 0.29 eV (31%) too low and the 3 recombinations 0.28 eV (22%) too high. In rev-vdW-DF2, 29 differences between them of over 0.2 eV (0.87 on average) were 58% off, and 86% had the right sign. So rev-vdW-DF2 missed our pass mark (0.2 eV and 25%, with differences under 50% off and 85% right in sign). RPBE met it. Trends between faces are barely tested. No measured case had a halogen, a precursor or a large ligand, or was on Mo or a silicide.", "That check is of clean faces. Among spectators only two values were checked, water's binding among O on Ru and CO's barrier to burning among O on Rh (with 0.44 of a layer, against the measured 0.5), and the mean absolute error was 0.18 eV (20% of the mean size) in rev-vdW-DF2, 0.33 (37%) in r²SCAN+rVV10, 0.18 (21%) in optB88-vdW and 0.27 (30%) in RPBE. These are too few for a pass.", "A lower arrangement may exist. A fragment that is no step's reactant has seldom had such a start.", "Of 161 random states and tops on covered faces, a search twice as long from another seed found one lower by over 0.1 eV for 29 (18%), by 1.12 eV at most, and only a higher one for 25. It found one for 1 of the 2 that had none.", "In 14 random cases with no spin in the narrower cells, VASP's r²SCAN+rVV10 gave the saddles' heights over their two ends within 0.008 eV of this program's on average (1.0% of their mean size), and 0.04 eV at worst."], "outcome": "On the lowest proposed path DFT couldn't converge this step's saddle, so the barrier is only an estimate, which may be too high or too low. The top is no stationary point: DFT relaxed it with its reacting coordinates held where PET-MAD's path was highest, and with springs on any other bond within the adsorbate that was about to part. Its distances from the slab were held too, as a first relaxation slid away from that point or was otherwise unsound. ", "in_rev-vdW-DF2": {"apart": {"Si2Cl6*": "it lies clear of the slab"}, "at_the_top": {"bonds_to_the_slab_Å": {"Cl1–Si(s)": [2.17], "Si2–Si(s)": [2.41], "Cl4–Si(s)": [2.36]}, "own_bonds_Å": {"Cl1–Si2": 2.6, "Si2–Cl3": 2.08, "Si2–Cl4": 2.3, "Si2–Si5": 2.92, "Si5–Cl6": 2.09, "Si5–Cl7": 2.08, "Si5–Cl8": 2.07}, "bader_charge_e": -1.1, "bader_charges_e": {"Cl1": -0.7, "Si2": 1.18, "Cl3": -0.66, "Cl4": -0.7, "Si5": 1.92, "Cl6": -0.72, "Cl7": -0.7, "Cl8": -0.71}, "work_function_eV": {"the_layer_alone": 5.04, "with_it": 5.46}, "wavenumbers_cm-1": "84i 34 58 60 84 85 88 105 108 117 138 152 161 169 180 194 224 231 275 310 425 501 518 525", "to_the_nearest_spectators_Å": ["Cl1–P(l) 3.27", "Cl4–P(l) 3.27", "Cl7–P(l) 3.34"], "structure_Å": "Cl1 0.00 0.00 1.97; Si2 -1.14 -2.34 2.06; Cl3 -1.72 -1.54 3.88; Cl4 -3.04 -3.63 1.96; Si5 0.07 -4.74 3.21; Cl6 1.80 -5.81 2.71; Cl7 -1.49 -6.05 3.63; Cl8 0.54 -4.04 5.10; Si(s) 0.85 0.16 -0.02; Si(s) -0.49 -2.69 -0.24; Si(s) -3.53 -3.70 -0.34; P(l) 2.67 -1.89 1.89; P(l) -5.76 -5.43 2.13; P(l) -0.71 -8.89 2.05"}}, "notes": ["The clean face's top is no saddle.", "Past the top further bonds part, to give SiCl3* + SiCl2* + Cl*, so the path doesn't end at the equation's products.", "The two faces' tops are bound in unlike ways, so their difference includes a change of path.", "In RPBE the reactant lies above the free molecule at this structure, so barriers and rates from that state mean little there."], "run_times": ["a search for a fragment's layers with the learned potential PET-MAD (126 atoms): 3,081 s on 16 vCPUs (AMD EPYC).", "anneals by molecular dynamics, and relaxations with a learned potential, and not DFT (102 atoms): 28 s on one shared H100.", "relaxations with a learned potential, and not DFT (102 atoms): 2 s on one shared H100.", "rev-vdW-DF2 relaxation of a slab in our DFT code, 5 runs (102 atoms): 90 to 184 s each on 16 vCPUs (AMD EPYC, Intel Xeon).", "rev-vdW-DF2 single point on a slab in our DFT code, with a search for lower electronic states, 4 runs (102 to 110 atoms): 39 to 1,241 s each on 16 vCPUs (AMD EPYC, Intel Xeon).", "a search for a fragment's poses with the learned potential PET-MAD (98 atoms): 642 s on 16 vCPUs (AMD EPYC).", "a search for a step's saddles with the learned potential PET-MAD, 2 runs (98 to 110 atoms): 4,382 to 4,879 s each on 16 vCPUs (AMD EPYC).", "a search for a fragment's poses among spectators with the learned potential PET-MAD (110 atoms): 683 s on 16 vCPUs (Intel Xeon).", "rev-vdW-DF2 search for a saddle and its ends in our DFT code, with the learned potential PET-MAD choosing the steps (110 atoms): 7,749 s on 16 vCPUs (Intel Xeon).", "r²SCAN+rVV10 single point on a slab in our DFT code, with a search for lower electronic states, 2 runs (102 to 110 atoms): 572 to 658 s each on 16 vCPUs (Intel Xeon).", "optB88-vdW single point on a slab in our DFT code, with a search for lower electronic states, 2 runs (102 to 110 atoms): 114 to 155 s each on 16 vCPUs (Intel Xeon).", "RPBE single point on a slab in our DFT code, with a search for lower electronic states, 2 runs (102 to 110 atoms): 183 to 195 s each on 16 vCPUs (Intel Xeon).", "rev-vdW-DF2 relaxation of a held top in our DFT code, with the learned potential PET-MAD choosing the steps (110 atoms): 147 s on 16 vCPUs (AMD EPYC).", "rev-vdW-DF2 force constants of an adsorbate by finite differences in our DFT code, 2 runs (110 atoms): 577 to 667 s each on 16 vCPUs (Intel Xeon)."]}